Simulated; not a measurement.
{"formula": "AgInSe2", "space_group": "R-3m", "property": "Seebeck coefficient against doping and temperature", "of": {"carriers": "holes"}, "method": {"name": "Boltzmann equation at a constant relaxation time, on HSE06's bands with spin–orbit coupling, as our own script fitted them to its levels and r²SCAN's", "program": "The DFT code and BoltzTraP2 26.3.1", "known_error": "In our tests on five undoped semimetals at 300 K, it had the wrong sign in two, and missed the measured coefficients by 8 to 79 μV/K, while it gave another, Fe₂VAl, a false gap of about 1 eV. In later tests with the DFT code on ScAs and WSi₂, whose bands overlap by over 1 eV, it had the right signs, and missed their small coefficients by up to 7 μV/K. Our only test on a doped crystal whose bands overlap by over 0.1 eV in r²SCAN was Cu₃SbSe₄, which is really a semiconductor, and there it missed measured coefficients by up to 370 μV/K."}, "notes": ["BoltzTraP2 interpolated the bands from 608 k-points that symmetry leaves distinct, and misses further points near the edges by about 1 meV.", "Each mass is that of one parabolic band with as many holes and the same conductivity or Seebeck coefficient. Those are of the holes alone, and count the undoped crystal's own among them.", "The values without an axis are for grains of all orientations side by side.", "While one sign of carrier conducts, the coefficient depends on how the relaxation time changes with energy, and not on its length. The second set of values has scattering in proportion to the density of states, which in doped crystals missed measurements by more, nearly always falling short, and sometimes had the wrong sign.", "Doping only moves the Fermi level in the static crystal's bands, which is crude at 10²¹ per cm³. Phonon drag and polarons are left out, and whether the crystal can be so doped or so heated isn't calculated.", "The remaining notes are on the crystal's structure and ground state.", "A real form can lie above another if it is made at high pressure or temperature. DFT can also misrank two forms, as r²SCAN puts rutile above anatase, and hcp Co above bcc.", "r²SCAN puts Cu's and Ag's filled d levels too high, so such a compound's gap is typically 0.6 to 1.1 eV too narrow, and can close."], "caution": "Some of these results are doubtful; see the notes after them.", "values": {"net_doping_per_cm3": [1e+18, 1e+19, 1e+20, 1e+21], "seebeck_coefficient_microvolt_per_K": {"300 K": [72, 337, 265, 103], "600 K": [38, 68, 243, 163], "900 K": [33, 42, 130, 190]}, "seebeck_coefficient_with_scattering_by_density_of_states_microvolt_per_K": {"300 K": [-249, -38, 209, 67], "600 K": [-189, -187, -81, 124], "900 K": [-156, -157, -148, 93]}, "seebeck_coefficient_by_axis_microvolt_per_K": {"a": {"300 K": [20, 316, 269, 111], "600 K": [4, 33, 231, 171], "900 K": [7, 16, 107, 195]}, "c": {"300 K": [148, 362, 260, 94], "600 K": [97, 126, 260, 153], "900 K": [81, 91, 169, 183]}}, "conductivity_over_relaxation_time_1e18_per_ohm_m_s": {"300 K": [0.61, 0.93, 7.3, 70], "600 K": [6.2, 6.2, 9.1, 67], "900 K": [16, 16, 17, 66]}, "conductivity_over_relaxation_time_by_axis_1e18_per_ohm_m_s": {"a": {"300 K": [0.54, 0.75, 5.8, 58], "600 K": [5.9, 5.8, 7.9, 58], "900 K": [16, 16, 16, 58]}, "c": {"300 K": [0.74, 1.3, 10, 94], "600 K": [6.8, 7.0, 12, 86], "900 K": [17, 17, 19, 80]}}, "undoped_seebeck_coefficient_microvolt_per_K": {"300 K": 22, "600 K": 35, "900 K": 31}, "undoped_seebeck_coefficient_with_scattering_by_density_of_states_microvolt_per_K": {"300 K": -259, "600 K": -189, "900 K": -156}, "undoped_seebeck_coefficient_by_axis_microvolt_per_K": {"a": {"300 K": -29, "600 K": 0, "900 K": 6}, "c": {"300 K": 99, "600 K": 94, "900 K": 80}}, "undoped_conductivity_over_relaxation_time_1e18_per_ohm_m_s": {"300 K": 0.61, "600 K": 6.2, "900 K": 16}, "undoped_conductivity_over_relaxation_time_by_axis_1e18_per_ohm_m_s": {"a": {"300 K": 0.55, "600 K": 5.9, "900 K": 16}, "c": {"300 K": 0.73, "600 K": 6.8, "900 K": 17}}, "undoped_carriers_of_each_sign_per_cm3": {"300 K": 3.5e+18, "600 K": 3.7e+19, "900 K": 9.6e+19}, "fermi_level_below_the_valence_band_top_eV": {"300 K": [-0.1, -0.07, -0.01, 0.09], "600 K": [-0.13, -0.13, -0.07, 0.07], "900 K": [-0.17, -0.17, -0.13, 0.03]}, "conductivity_mass_in_electron_masses": {"300 K": [0.39, 0.39, 0.39, 0.4], "600 K": [0.41, 0.41, 0.41, 0.42], "900 K": [0.43, 0.43, 0.43, 0.44]}, "seebeck_mass_in_electron_masses": {"300 K": [3.6, 3.6, 3.6, 3.7], "600 K": [3.5, 3.5, 3.5, 3.5], "900 K": [3.3, 3.3, 3.3, 3.2]}, "highest_power_factor_over_relaxation_time_1e10_W_per_m_K2_s": {"300 K": 75, "600 K": 180, "900 K": 240}, "doping_at_that_power_factor_per_cm3": {"300 K": 8e+20, "600 K": 1e+21, "900 K": 1e+21}, "seebeck_coefficient_at_that_power_factor_microvolt_per_K": {"300 K": 118, "600 K": 163, "900 K": 190}, "gap_of_these_bands_eV": 0.15}, "structure": {"cell": {"a": 3.964, "c": 19.891}, "sites": [["Ag", "3a", 0, 0, 0], ["In", "3b", 0, 0, 0.5], ["Se", "6c", 0, 0, 0.2464]], "relaxed_in": "r²SCAN", "starting_structure": "a calculated one from the Materials Project"}, "ground_state": {"method": "r²SCAN", "program": "dft", "energy_above_hull_meV_per_atom": 66, "magnetic_order": "none"}, "notes_on_the_results": {"notes": ["The bands are r²SCAN's, corrected by a fit to HSE06's own levels at 77 k-points. Near the edges the fit misses a point that is left out of it by about 14 meV, on average.", "The bands have a gap of 0.15 eV, against an overlap of 0.13 eV in r²SCAN with spin–orbit coupling. A narrow gap or an overlap can change much with the method, and these results with it.", "Within 0.3 eV of their top, the valence bands have maxima at a point near k = (0.2, 0.2, 0) (6 valleys), at Γ (one valley, 0.06 eV lower), at a point near k = (0, 0.44, 0.89) (6 valleys, 0.23 eV lower) and at Γ (one valley, 0.29 eV lower). Here k is in the reciprocal axes of the conventional cell. Near the valence band's top the fit misses one of HSE06's own levels by 71 meV, so a valley there may be only the fit's, and the holes' masses and coefficients may be well off. Valleys with a barrier of under 15 meV between them count as one.", "If the real crystal has a gap, even HSE06 may leave it too narrow or closed, since the structure was relaxed without one, which can move the bonds that set it.", "The undoped crystal's own electrons and holes change the coefficient by 10 μV/K or more up to 10¹⁹ per cm³ at 300 K, up to 10²⁰ at 600 K and up to 10²⁰ at 900 K, and the second set's often at heavier doping and lower temperature too. Those values hang on the gap, and on giving electrons and holes the same relaxation time.", "The undoped values hang on the gap, and the coefficient above all on the assumption that electrons and holes have the same relaxation time. At 300, 600 and 900 K the two sets disagree even in its sign, so the bands alone don't settle it.", "The highest power factor is sought among the dopings of 10¹⁷ to 10²¹ per cm³ that give the coefficient the carriers' own sign, and leave the Fermi level within 0.5 eV of the gap. At 600 and 900 K it is still rising at one of those limits.", "The remaining notes are on the crystal's structure and ground state.", "The crystal lies 66 meV per atom above another structure of this formula, a measured one (COD 1509409) in space group I-42d."]}, "run_times": {"this_property": ["r²SCAN+SOC single point with band energies, 10 runs (4 atoms, 784 k-points): from 8 s (bands at 58 k-points) to 21 s (bands at 118 k-points) on 16 vCPUs, summing to 2.1 min.", "Gaussian-process model of a hybrid's correction to the bands, 4 runs: 2 s each on 4 vCPUs (AMD EPYC), summing to 8 s.", "HSE06+SOC single point with band energies, 3 runs (4 atoms, 64 k-points, light settings): from 39 s to 61 s (both of those: bands at 20 k-points) on 16 vCPUs (AMD EPYC), summing to 2.4 min.", "BoltzTraP2, band interpolation and Boltzmann transport (4 atoms, 5 bands, 608 irreducible k-points): 32 s on 4 vCPUs (AMD EPYC).", "BoltzTraP2, band interpolation and search for valleys (4 atoms, 5 bands, 608 irreducible k-points): 24 s on 4 vCPUs (AMD EPYC).", "Together these used 76 vCPU-minutes."]}}